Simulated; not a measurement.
{"formula": "SrCa3GeSi3", "space_group": "Pmm2", "property": "optical response and colour of a metal", "method": {"name": "r²SCAN", "program": "dft", "known_error": "In our tests on 21 metals, its reflectance near 633 nm missed the measured one by 4 percentage points in the median, but by 19 to 28 in copper, TiN and AuAl₂, and in an earlier test by 38 in VN."}, "notes": ["The spectrum is that of independent particles, without local fields or spin–orbit coupling. The free electrons' damping isn't calculated, but taken as 0.1 eV. The transitions between bands are smeared by 0.1 eV, and their lifetimes, which would smooth peaks and dips, are left out.", "A reflectance is a flat surface's at normal incidence, and the colour is that of its mirror reflection in daylight. They and ε are means over polarisations. The film is free-standing and has that mean ε, and the sunlight is AM1.5G. The sphere is far smaller than the wavelength, and a value for a range is a mean over photon energy.", "The lowest plasmon is taken as the first energy at which ε₁ rises through zero with an ε₂ under 2, or under 5 if that zero is sharp. The strongest peak of energy loss can lie far higher. Over 8 eV ε₁ often grazes zero, so the plasmon can be many eV wide, and another zero could have counted. Its energy hasn't been tested against measurement."], "structure": {"cell": {"a": 3.964, "b": 4.612, "c": 10.931}, "sites": [["Sr", "1a", 0, 0, 0], ["Ca", "1b", 0, 0.5, 0.4981], ["Ca", "1c", 0.5, 0, 0.7168], ["Ca", "1d", 0.5, 0.5, 0.2303], ["Ge", "1d", 0.5, 0.5, 0.9206], ["Si", "1a", 0, 0, 0.2964], ["Si", "1b", 0, 0.5, 0.7803], ["Si", "1c", 0.5, 0, 0.4304]], "relaxed_in": "r²SCAN", "starting_structure": "a calculated one, made by putting other elements into a structure from the Materials Project or the Crystallography Open Database and relaxing it with the learned potential PET-OMat"}, "values": {"unscreened_plasma_energy_of_free_electrons_eV": 2.5, "least_unscreened_plasma_energy_over_polarisations_eV": 1.68, "polarisation_of_plasmon_and_onset": "along a", "lowest_plasmon_eV": 12.8, "interband_onset_eV": null, "reflectance_percent": {"450 nm": 42, "550 nm": 40, "633 nm": 35, "650 nm": 34}, "permittivity_at_633_nm": {"ε1": 13, "ε2": 7.3}, "interband_ε2": {"0.5 eV": 8.4, "0.75 eV": 8.0, "1 eV": 10, "1.25 eV": 7.0, "1.5 eV": 5.4, "2 eV": 8.1, "3 eV": 12, "5 eV": 7.0}, "colour_CIELAB": {"L*": 69, "a*": -3, "b*": -3, "C*": 4}, "sunlight_absorbed_by_an_opaque_piece_percent": 63, "daylight_through_a_10_nm_film_percent": 33, "width_of_hyperbolic_range_eV": 0.02, "absorption_of_a_small_sphere_in_water_um2_per_um3": {"400 to 700 nm": 9.8, "700 to 1350 nm": 6.8}, "mean_interband_ε2_from_800_to_2500_nm": 7.8}, "ground_state": {"method": "r²SCAN", "program": "dft", "energy_above_hull_meV_per_atom": 19, "magnetic_order": "none"}, "notes_on_the_results": {"notes": ["The free electrons' plasma energy is 2.50 eV (3.1 along a, 2.6 along b and 1.7 along c). The plasmon is given for light polarised along a, where the crystal conducts best. That polarisation's ε₁ first rises through zero at 0.85 eV, but with an ε₂ of 8.7 that is too damped to count as a plasmon. The lowest zero that is sharp, or has little loss, is the plasmon at 12.80 eV.", "Up to 8 eV, the mean ε₂ of the transitions between bands has local peaks of 10 at 1.0 eV, 15 at 2.6 eV and 15 at 3.4 eV. For light polarised along a, the ε₂ of the transitions between bands is already over 1 at 0.3 eV, the lowest energy that is looked at, so no onset is given. A clear window, in which it stays under 1 just above the plasmon, is looked for only where the plasmon lies under 5 eV.", "At 633 nm, by axis, ε is 19 + 11i along a, 7.4 + 3.6i along b and 14 + 7.1i along c. Depending on the polarisation, it reflects 43% along a, 25% along b and 37% along c, a contrast of 19 points by the unrounded values.", "Between 0.5 and 5 eV, a small sphere of it in water absorbs with its most prominent peak at 1.28 eV, where its cross-section for each volume is 8.4 μm² per μm³ and ε is −0.34 + 8.3i for the polarisation that absorbs most. By 5 eV that cross-section has risen further, to 75. The sphere's plasmon needs ε₁ near −3.5 and a small ε₂.", "From 3.31 eV to 4.58 eV, ε₁ is negative for one polarisation and positive for another, and that is the widest of several such stretches. But to count as hyperbolic it has to be larger in size than ε₂ in both, and no such range is 0.05 eV wide. Within that stretch it comes nearest at 3.54 eV, where ε is −5.4 + 14i along a, 4.5 + 12i along b and 1.7 + 13i along c."]}, "run_times": {"this_property": ["r²SCAN single point with independent-particle optics (8 atoms, 288 k-points, 144-point k-mesh for the optics, 110 bands, k·p interpolation between the k-points): 62 s on 4 vCPUs (AMD EPYC)."]}}